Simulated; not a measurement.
{"material": "amorphous Ta₀.₉Ga₀.₁O₂.₄ on monolayer WSe₂", "family": "amorphous insulators on monolayer channels", "design": {"channel": "WSe2", "host": "Ta", "guest": "Ga", "share": 0.1, "nitrogen": 0}, "what": "one periodic stack of amorphous Ta₀.₉Ga₀.₁O₂.₄ and monolayer WSe₂, with two interfaces", "formula": "Ga3Ta31W12H8O86Se24", "method": "A stack is periodic, with one perfect trigonal prismatic sheet of 12 formula units between the two faces of a film of the insulator. The film was melted and quenched alone by the learned potential PET-MAD, with every mass set to 25 u, and four hydrogens on each face, which extra anions balance (two H₂O in an oxide). Restraints kept it within 21 Å, the anions apart, and each hydrogen on an anion near its face. That potential, with D3's dispersion, laid the sheet on the film and set the stack's height. Then r²SCAN+rVV10 relaxed its atoms for up to about eight steps at Γ, and r²SCAN at one other k-point lined up the sheet and the film's middle by the potentials at their atoms. The insulator's edges are medians over 6 cells of the glass alone, which PET-MAD quenched and r²SCAN relaxed. They are from PBE0 with 1/ε∞ of exact exchange, in one snapshot of PET-MAD's zero-point and 300 K vibrations. The sheet is cut from the 2H crystal, as r²SCAN+rVV10 relaxes that. Its edges are the free sheet's in HSE06, each moved as spin–orbit coupling moves r²SCAN's. The code is our DFT code, but for the crystal, the spin–orbit shifts and the glass's ε∞, which are VASP's.", "check_against_measurements": {"summary": "This method failed its check, against 20 barriers for holes by photoemission on MoS₂ and WS₂ of one or more layers. A change of insulator was 1.31 eV off (root mean square), where 0.5 was allowed and predicting no change gives 1.28. The values were 1.0 eV off, and the worst, one each of TiO₂ and ZnO, 2.5 eV. Three changes of channel on silica were 0.95 eV off, against 0.57. Six conduction edges by internal photoemission were from 0.4 eV too low to 1.4 eV too high. These figures are from before hydrogen was tethered to the anions in the melt. The channel's gap, which the barrier for electrons subtracts, is unchecked, as are the density, the permittivity and the bonds.", "properties": {}}, "caveats": ["The barriers rest on the dipoles of the film's faces, which the potential and the assumed amount of hydrogen set, and the standard errors leave that out. The potential feels no long-range field, and nothing keeps a film unpolarised. So a stack's barriers are for the film's middle, between faces whose own can differ by 2 eV. An insulator that is grown on a sheet may meet it quite differently, and its screening of the sheet's gap isn't included.", "A stack has a gap if r²SCAN gives it over 0.3 eV at its one k-point. The others are averaged in, and the mean is unsound if they are the majority.", "By our own rule, a cell is partly crystallised if its cations' strongest Bragg peak is over half a perfect crystal's. Glassy ones have 0.15 to 0.4 of it, and some lie between.", "The hybrid's gaps of these glasses can miss those of real films by about 2 eV either way. Silica's is 9.9 eV against a measured 8.9 (Afanas'ev and Stesmans, 2000).", "The quick quench leaves defects in some films, such as molecules of water, or silicon with under four anions."], "this_stack": {"electron_barrier_ev": 0.851, "hole_barrier_ev": 3.042, "r2scan_gap_at_one_k_point_ev": 2.28}, "mean_of_all_stacks": {"electron_barrier_ev": 0.244, "hole_barrier_ev": 3.649, "percent_with_a_gap": 100.0}, "partly_crystallised": false, "strongest_bragg_peak_of_the_cations": 0.224, "closest_pair_across_without_hydrogen": {"atoms": "Se–O", "angstrom": 3.11}, "hydrogens_on_no_anion": 0, "oxygens_with_two_or_more_hydrogens": 0, "quench_ps": 14.7, "structure_from_learned_potential": {"lattice_angstrom": [[11.424, 0.0, 0.0], [-5.712, 9.894, 0.0], [0.0, 0.0, 26.281]], "sites_fractional": [["W", 0.1629, 0.6613, 0.0609], ["Se", 0.8288, 0.327, 0.998], ["Se", 0.8282, 0.3261, 0.1236], ["W", 0.3291, 0.9941, 0.0617], ["Se", 0.9955, 0.6611, 0.9979], ["Se", 0.9963, 0.6625, 0.1235], ["W", 0.1606, 0.1586, 0.0622], ["Se", 0.8283, 0.8272, 0.9981], ["Se", 0.8293, 0.828, 0.1251], ["W", 0.3293, 0.4953, 0.062], ["Se", 0.9963, 0.16, 0.9982], ["Se", 0.9953, 0.161, 0.125], ["W", 0.4961, 0.8274, 0.0617], ["Se", 0.1633, 0.4939, 0.9981], ["Se", 0.1609, 0.4944, 0.124], ["W", 0.4979, 0.3274, 0.0623], ["Se", 0.1626, 0.9942, 0.9984], ["Se", 0.1616, 0.9931, 0.1253], ["W", 0.6624, 0.6611, 0.0619], ["Se", 0.3296, 0.3262, 0.0006], ["Se", 0.3291, 0.327, 0.1249], ["W", 0.829, 0.9938, 0.0616], ["Se", 0.4956, 0.6602, 0.9985], ["Se", 0.4955, 0.661, 0.1253], ["W", 0.6612, 0.1594, 0.0612], ["Se", 0.3301, 0.828, 0.9982], ["Se", 0.3285, 0.8267, 0.1249], ["W", 0.8283, 0.4942, 0.061], ["Se", 0.4956, 0.1609, 0.9983], ["Se", 0.4959, 0.1599, 0.1252], ["W", 0.9951, 0.8283, 0.0613], ["Se", 0.6617, 0.4942, 0.9983], ["Se", 0.6639, 0.4952, 0.1252], ["W", 0.9957, 0.3268, 0.0611], ["Se", 0.6625, 0.9933, 0.9981], ["Se", 0.6625, 0.9942, 0.125], ["O", 0.3757, 0.6149, 0.3323], ["Ga", 0.7747, 0.8402, 0.7176], ["O", 0.5314, 0.8862, 0.5002], ["O", 0.7665, 0.3296, 0.4677], ["O", 0.1832, 0.7394, 0.5048], ["O", 0.595, 0.021, 0.6481], ["O", 0.9456, 0.9105, 0.5552], ["O", 0.391, 0.4469, 0.5449], ["O", 0.9024, 0.0543, 0.335], ["O", 0.1549, 0.4445, 0.8234], ["Ta", 0.4973, 0.9075, 0.4329], ["O", 0.3451, 0.6194, 0.4832], ["Ta", 0.0837, 0.4783, 0.7629], ["O", 0.0728, 0.1171, 0.41], ["Ta", 0.3079, 0.3105, 0.6043], ["O", 0.2808, 0.2989, 0.7831], ["O", 0.1979, 0.9918, 0.5057], ["O", 0.0706, 0.0229, 0.267], ["O", 0.7243, 0.0469, 0.7822], ["Ta", 0.7767, 0.7893, 0.5855], ["O", 0.3206, 0.4195, 0.888], ["O", 0.7538, 0.4723, 0.2737], ["O", 0.0612, 0.7946, 0.7099], ["O", 0.5667, 0.5134, 0.8356], ["Ta", 0.7795, 0.1873, 0.6244], ["O", 0.8955, 0.7642, 0.2521], ["O", 0.7487, 0.448, 0.7906], ["O", 0.8941, 0.334, 0.5811], ["Ta", 0.0845, 0.0766, 0.3352], ["O", 0.0412, 0.4691, 0.4964], ["Ta", 0.0227, 0.1243, 0.5695], ["O", 0.1508, 0.668, 0.7848], ["O", 0.8923, 0.0993, 0.6171], ["O", 0.479, 0.5059, 0.7366], ["O", 0.9598, 0.149, 0.5047], ["O", 0.6668, 0.8607, 0.5752], ["O", 0.5759, 0.3051, 0.3739], ["O", 0.0895, 0.3156, 0.7316], ["O", 0.5655, 0.8206, 0.39], ["O", 0.2382, 0.7493, 0.6832], ["O", 0.6966, 0.6255, 0.5533], ["O", 0.6663, 0.4468, 0.7074], ["Ta", 0.5483, 0.775, 0.3173], ["O", 0.3192, 0.4784, 0.6449], ["O", 0.2616, 0.4518, 0.2285], ["O", 0.0983, 0.4772, 0.3008], ["O", 0.963, 0.6288, 0.3225], ["O", 0.9056, 0.2244, 0.4044], ["O", 0.6213, 0.8541, 0.7152], ["Ta", 0.4242, 0.3158, 0.3531], ["O", 0.1726, 0.1166, 0.5962], ["O", 0.4113, 0.7586, 0.6078], ["Ta", 0.0314, 0.6704, 0.6545], ["O", 0.9235, 0.609, 0.5271], ["O", 0.0003, 0.1723, 0.8249], ["O", 0.8551, 0.5891, 0.6346], ["O", 0.548, 0.5224, 0.4738], ["Ta", 0.2171, 0.8292, 0.75], ["Ta", 0.3803, 0.0973, 0.5158], ["O", 0.4598, 0.7808, 0.2554], ["O", 0.4163, 0.4102, 0.2963], ["O", 0.4142, 0.9183, 0.745], ["Ga", 0.6069, 0.2334, 0.4321], ["O", 0.1427, 0.3093, 0.5824], ["O", 0.3208, 0.7858, 0.4183], ["Ta", 0.5581, 0.4349, 0.5352], ["Ta", 0.2984, 0.3975, 0.7182], ["O", 0.9179, 0.0069, 0.7331], ["Ta", 0.9282, 0.4664, 0.2903], ["O", 0.7614, 0.7117, 0.7623], ["Ta", 0.786, 0.1241, 0.3488], ["O", 0.5093, 0.2803, 0.4828], ["Ta", 0.5381, 0.9258, 0.5726], ["O", 0.4574, 0.0567, 0.4555], ["O", 0.9644, 0.4946, 0.2199], ["O", 0.6136, 0.1834, 0.7449], ["O", 0.1126, 0.567, 0.6179], ["O", 0.3836, 0.4061, 0.4007], ["O", 0.2979, 0.2652, 0.6766], ["O", 0.9713, 0.5082, 0.7096], ["O", 0.7272, 0.3101, 0.6555], ["O", 0.4091, 0.9872, 0.5601], ["Ga", 0.6812, 0.4408, 0.6353], ["O", 0.1844, 0.145, 0.8771], ["Ta", 0.0541, 0.2434, 0.4447], ["O", 0.8129, 0.1774, 0.6996], ["Ta", 0.8654, 0.4223, 0.5246], ["Ta", 0.9058, 0.1476, 0.7617], ["O", 0.98, 0.7949, 0.4596], ["O", 0.2576, 0.5554, 0.7212], ["O", 0.8027, 0.6727, 0.3722], ["O", 0.9021, 0.3347, 0.7795], ["Ta", 0.3597, 0.4659, 0.4688], ["O", 0.2213, 0.2887, 0.4835], ["Ta", 0.2545, 0.4495, 0.3001], ["O", 0.4057, 0.2363, 0.5634], ["Ta", 0.9809, 0.7396, 0.3935], ["Ta", 0.7902, 0.6433, 0.2971], ["O", 0.2831, 0.1425, 0.3461], ["Ta", 0.2769, 0.6241, 0.6475], ["Ta", 0.0664, 0.7967, 0.5257], ["O", 0.7904, 0.7835, 0.6545], ["O", 0.1773, 0.441, 0.4241], ["O", 0.1544, 0.2739, 0.3246], ["O", 0.0554, 0.626, 0.4111], ["Ta", 0.6444, 0.5321, 0.7711], ["Ta", 0.5968, 0.003, 0.7244], ["O", 0.6969, 0.3947, 0.5604], ["O", 0.6371, 0.0851, 0.3978], ["O", 0.064, 0.9028, 0.3591], ["Ta", 0.1863, 0.2943, 0.84], ["O", 0.2102, 0.9495, 0.7956], ["O", 0.681, 0.1075, 0.563], ["O", 0.5247, 0.4338, 0.6142], ["O", 0.6528, 0.97, 0.3095], ["O", 0.0892, 0.7948, 0.5983], ["O", 0.6486, 0.6945, 0.299], ["O", 0.8234, 0.2788, 0.3104], ["Ta", 0.7633, 0.3497, 0.7334], ["Ta", 0.1791, 0.6056, 0.4544], ["H", 0.5024, 0.8644, 0.2367], ["H", 0.9024, 0.5137, 0.2016], ["H", 0.3232, 0.4288, 0.2123], ["H", 0.011, 0.9297, 0.2544], ["H", 0.4842, 0.4872, 0.8545], ["H", 0.2485, 0.1491, 0.9018], ["H", 0.3407, 0.394, 0.9205], ["H", 0.1954, 0.0116, 0.8157]]}, "structure_after_r2scan": {"lattice_angstrom": [[11.424, 0.0, 0.0], [-5.712, 9.894, 0.0], [0.0, 0.0, 26.281]], "sites_fractional": [["W", 0.1403, 0.643, 0.0606], ["Se", 0.8064, 0.3095, 0.9974], ["Se", 0.8062, 0.3092, 0.1242], ["W", 0.3065, 0.9769, 0.0615], ["Se", 0.973, 0.6436, 0.9973], ["Se", 0.9733, 0.6451, 0.1231], ["W", 0.1383, 0.1417, 0.062], ["Se", 0.8057, 0.8101, 0.9973], ["Se", 0.8066, 0.8105, 0.1248], ["W", 0.3067, 0.4781, 0.0615], ["Se", 0.9738, 0.1433, 0.9976], ["Se", 0.9725, 0.1436, 0.1252], ["W", 0.4735, 0.8099, 0.0612], ["Se", 0.1406, 0.4765, 0.9971], ["Se", 0.1396, 0.4771, 0.1244], ["W", 0.4758, 0.3102, 0.0621], ["Se", 0.1405, 0.9776, 0.9977], ["Se", 0.1391, 0.9757, 0.1252], ["W", 0.64, 0.6433, 0.0612], ["Se", 0.3075, 0.3088, 0.0001], ["Se", 0.3071, 0.31, 0.1248], ["W", 0.8066, 0.9769, 0.0612], ["Se", 0.4734, 0.6435, 0.9976], ["Se", 0.4739, 0.644, 0.1251], ["W", 0.6395, 0.1426, 0.061], ["Se", 0.3072, 0.8107, 0.9976], ["Se", 0.3062, 0.8093, 0.1247], ["W", 0.8059, 0.4762, 0.0607], ["Se", 0.4732, 0.1435, 0.9978], ["Se", 0.4738, 0.1424, 0.1253], ["W", 0.9729, 0.8113, 0.0607], ["Se", 0.6394, 0.4764, 0.9975], ["Se", 0.6417, 0.4779, 0.1253], ["W", 0.9739, 0.3103, 0.0609], ["Se", 0.6398, 0.9763, 0.9975], ["Se", 0.6399, 0.9765, 0.1248], ["O", 0.3846, 0.6171, 0.3355], ["Ga", 0.7817, 0.8476, 0.7175], ["O", 0.5377, 0.8918, 0.5013], ["O", 0.7732, 0.3375, 0.4678], ["O", 0.1883, 0.7447, 0.5043], ["O", 0.603, 0.03, 0.6484], ["O", 0.9516, 0.9139, 0.5552], ["O", 0.3965, 0.4525, 0.545], ["O", 0.9104, 0.0593, 0.3348], ["O", 0.164, 0.4488, 0.8223], ["Ta", 0.5053, 0.9122, 0.4334], ["O", 0.3525, 0.6251, 0.4822], ["Ta", 0.0907, 0.484, 0.7636], ["O", 0.0809, 0.1222, 0.4093], ["Ta", 0.3129, 0.3145, 0.6046], ["O", 0.2841, 0.3016, 0.7823], ["O", 0.2034, 0.9969, 0.5055], ["O", 0.0762, 0.0243, 0.2667], ["O", 0.7297, 0.0542, 0.7823], ["Ta", 0.783, 0.7949, 0.5859], ["O", 0.3243, 0.4225, 0.8883], ["O", 0.7635, 0.4757, 0.2723], ["O", 0.0667, 0.7995, 0.7094], ["O", 0.5701, 0.5225, 0.8347], ["Ta", 0.7878, 0.1946, 0.625], ["O", 0.9029, 0.7681, 0.2521], ["O", 0.7533, 0.4538, 0.7907], ["O", 0.9017, 0.341, 0.5816], ["Ta", 0.0936, 0.0817, 0.3342], ["O", 0.0477, 0.4762, 0.4968], ["Ta", 0.0284, 0.1299, 0.5689], ["O", 0.1551, 0.6733, 0.7849], ["O", 0.8989, 0.1044, 0.6171], ["O", 0.4845, 0.5088, 0.7359], ["O", 0.9621, 0.1501, 0.5044], ["O", 0.6742, 0.8681, 0.5765], ["O", 0.5842, 0.311, 0.3742], ["O", 0.0938, 0.3215, 0.7309], ["O", 0.578, 0.8275, 0.3917], ["O", 0.2441, 0.7543, 0.6838], ["O", 0.7004, 0.6307, 0.5539], ["O", 0.6763, 0.4578, 0.7071], ["Ta", 0.5554, 0.7773, 0.3189], ["O", 0.3232, 0.4826, 0.6449], ["O", 0.2749, 0.468, 0.2293], ["O", 0.1068, 0.4825, 0.3044], ["O", 0.9696, 0.6317, 0.3221], ["O", 0.9089, 0.2248, 0.4054], ["O", 0.6297, 0.8632, 0.7141], ["Ta", 0.4306, 0.319, 0.3535], ["O", 0.179, 0.1217, 0.5957], ["O", 0.4177, 0.7668, 0.6082], ["Ta", 0.0388, 0.6764, 0.6537], ["O", 0.9293, 0.6144, 0.5277], ["O", 0.0042, 0.1802, 0.8257], ["O", 0.8624, 0.5949, 0.634], ["O", 0.552, 0.5265, 0.4737], ["Ta", 0.2218, 0.8345, 0.7501], ["Ta", 0.3859, 0.1025, 0.5157], ["O", 0.4641, 0.7828, 0.2582], ["O", 0.4263, 0.4165, 0.2979], ["O", 0.42, 0.9233, 0.7453], ["Ga", 0.6134, 0.2369, 0.4321], ["O", 0.1479, 0.3143, 0.5823], ["O", 0.3294, 0.792, 0.4178], ["Ta", 0.5637, 0.4398, 0.5349], ["Ta", 0.3035, 0.4026, 0.7183], ["O", 0.9244, 0.014, 0.7337], ["Ta", 0.9358, 0.4692, 0.2894], ["O", 0.7665, 0.72, 0.7632], ["Ta", 0.7929, 0.1269, 0.3484], ["O", 0.5165, 0.2853, 0.4829], ["Ta", 0.546, 0.9338, 0.573], ["O", 0.464, 0.061, 0.4562], ["O", 0.9786, 0.4914, 0.2201], ["O", 0.6223, 0.1914, 0.7435], ["O", 0.12, 0.5736, 0.6175], ["O", 0.3822, 0.4006, 0.4024], ["O", 0.3039, 0.2704, 0.6764], ["O", 0.9766, 0.5126, 0.7091], ["O", 0.7338, 0.3173, 0.6554], ["O", 0.4172, 0.9963, 0.5609], ["Ga", 0.6875, 0.4474, 0.6349], ["O", 0.1992, 0.1478, 0.8725], ["Ta", 0.0587, 0.2454, 0.4446], ["O", 0.8237, 0.1875, 0.6997], ["Ta", 0.872, 0.4283, 0.5248], ["Ta", 0.912, 0.1545, 0.7624], ["O", 0.9842, 0.7967, 0.4588], ["O", 0.2648, 0.5608, 0.7215], ["O", 0.8077, 0.6732, 0.3719], ["O", 0.9084, 0.342, 0.7802], ["Ta", 0.3625, 0.4677, 0.4696], ["O", 0.2236, 0.2906, 0.4857], ["Ta", 0.2623, 0.4567, 0.3002], ["O", 0.4115, 0.2427, 0.5629], ["Ta", 0.9863, 0.7424, 0.3923], ["Ta", 0.7969, 0.6454, 0.2963], ["O", 0.2904, 0.1448, 0.3452], ["Ta", 0.2839, 0.6307, 0.6477], ["Ta", 0.0713, 0.8029, 0.5249], ["O", 0.7982, 0.7892, 0.6549], ["O", 0.1809, 0.4428, 0.425], ["O", 0.164, 0.2779, 0.3225], ["O", 0.0646, 0.6311, 0.41], ["Ta", 0.6509, 0.5397, 0.7712], ["Ta", 0.6022, 0.0102, 0.7249], ["O", 0.703, 0.4008, 0.5608], ["O", 0.6431, 0.0898, 0.3982], ["O", 0.0687, 0.9062, 0.3587], ["Ta", 0.1927, 0.296, 0.8403], ["O", 0.2143, 0.9523, 0.7966], ["O", 0.6897, 0.1147, 0.5632], ["O", 0.5296, 0.4384, 0.6143], ["O", 0.6574, 0.9736, 0.3109], ["O", 0.0964, 0.8006, 0.5978], ["O", 0.6557, 0.6981, 0.2993], ["O", 0.832, 0.2812, 0.3098], ["Ta", 0.7727, 0.3595, 0.733], ["Ta", 0.1856, 0.6115, 0.4544], ["H", 0.4959, 0.8687, 0.2417], ["H", 0.9418, 0.5352, 0.199], ["H", 0.3226, 0.4332, 0.2098], ["H", 0.015, 0.931, 0.2541], ["H", 0.4889, 0.4934, 0.855], ["H", 0.2073, 0.1117, 0.9044], ["H", 0.3424, 0.3936, 0.9205], ["H", 0.2114, 0.0219, 0.8165]]}, "definitions": "The barrier for holes is the channel's valence edge less the insulator's, and that for electrons is the insulator's conduction edge less the channel's. By our own rule, the glass's valence edge passes over one filled level for every 20 anions, which in oxides usually puts it 0.2 to 0.7 eV under the highest, and with nitrogen can put it further. Its conduction edge passes over up to as many empty levels that are spread over fewer than ten atoms.", "run_times": ["r²SCAN and HSE06 on the channel in our DFT code, 2 runs (3 to 12 atoms): 24 to 45 s each on 16 vCPUs (AMD EPYC, Intel Xeon).", "melt, quench and vibrations of the glass with PET-MAD, 6 runs (102 atoms): 1,835 to 2,426 s each on 4 vCPUs (AMD EPYC).", "r²SCAN relaxation of the glass in our DFT code, 6 runs (102 atoms): 229 to 603 s each on 16 vCPUs (AMD EPYC).", "levels of the glass in our DFT code, once with HSE06 and twice with dielectric-dependent PBE0, 6 runs (102 atoms): 253 to 460 s each on 16 vCPUs (AMD EPYC, Intel Xeon).", "melt and quench of the film with PET-MAD, 16 runs (128 atoms): 971 to 2,256 s each on 4 vCPUs (AMD EPYC, Intel Xeon).", "relaxation of the sheet on the film with PET-MAD and D3, 16 runs (164 atoms): 318 to 765 s each on 4 vCPUs (AMD EPYC, Intel Xeon).", "r²SCAN+rVV10 relaxation of the stack in our DFT code, 16 runs (164 atoms): 89 to 148 s each on 16 vCPUs (AMD EPYC)."]}